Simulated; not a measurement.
{"formula": "CsRb2BiI6", "space_group": "R3", "property": "electric field gradients and quadrupole couplings", "method": {"name": "r²SCAN+rVV10", "program": "dft", "known_error": "In our tests on 74 crystals, 83 quadrupole couplings of various elements lay typically 10% from the measured ones, and within 25% four times in five, though small ones can be far off."}, "notes": ["The gradients are for atoms at rest. Vzz is the tensor's principal value of largest size. A coupling is the size of eQVzz/h, for the isotope's tabulated quadrupole moment Q (Stone, IAEA, INDC(NDS)-0833, 2021, and for Bi arXiv:2503.19488). A site's number counts its element's sites in the structure's order. The gradients are calculated with harder PAW data than usual, which can change the gradients at elements other than Bi by about a tenth.", "Spin–orbit coupling is left out, which can move the gradients at and beside Bi and I. In our tests it moved some heavy elements' by next to nothing, and Bi's in Bi₂Se₃ by over half.", "The remaining notes are on the crystal's structure and ground state.", "Without spin–orbit coupling, the gap in r²SCAN+rVV10 of a compound of Pb, Bi or Po can be far wider than the real one, as it is in PbTe and Bi₂Te₃.", "With spin–orbit coupling a gap in r²SCAN+rVV10 is usually too narrow, so it needn't be nearer the real one than the gap without."], "structure": {"cell": {"a": 9.069, "c": 21.968}, "sites": [["Cs", "3a", 0, 0, 0], ["Rb", "3a", 0, 0, 0.2072], ["Rb", "3a", 0, 0, 0.7308], ["Bi", "3a", 0, 0, 0.5169], ["I", "9b", -0.0053, 0.729, 0.6026], ["I", "9b", 0.0687, 0.363, 0.1056]], "relaxed_in": "r²SCAN+rVV10", "starting_structure": "a calculated one from the Alexandria database"}, "values": {"sites": {"Cs": {"Vzz_1e21_V_per_m2": 3.9, "asymmetry": 0.0, "isotope": "133Cs", "quadrupole_coupling_size_MHz": 0.323, "highest_NQR_line_MHz": 0.069}, "Rb1": {"Vzz_1e21_V_per_m2": 2.47, "asymmetry": 0.0, "isotope": "87Rb", "quadrupole_coupling_size_MHz": 7.99, "highest_NQR_line_MHz": 3.99}, "Rb2": {"Vzz_1e21_V_per_m2": 1.34, "asymmetry": 0.0, "isotope": "87Rb", "quadrupole_coupling_size_MHz": 4.33, "highest_NQR_line_MHz": 2.17}, "Bi": {"Vzz_1e21_V_per_m2": -0.56, "asymmetry": 0.0, "Vzz_axis": "along c", "isotope": "209Bi", "quadrupole_coupling_size_MHz": 5.69, "highest_NQR_line_MHz": 0.948}, "I1": {"Vzz_1e21_V_per_m2": 36.8, "asymmetry": 0.11, "isotope": "127I", "quadrupole_coupling_size_MHz": 613, "highest_NQR_line_MHz": 183}, "I2": {"Vzz_1e21_V_per_m2": 35.3, "asymmetry": 0.12, "isotope": "127I", "quadrupole_coupling_size_MHz": 588, "highest_NQR_line_MHz": 176}}}, "ground_state": {"method": "r²SCAN+rVV10", "program": "dft", "energy_above_hull_meV_per_atom": 65, "magnetic_order": "none"}, "notes_on_the_results": {"notes": ["By Löwdin's projections, Bi's p orbital along the axis of Vzz holds 0.75 electrons, and the two across it 0.75 each on average. These counts move charge from anions to cations, so they compare only between sites with like neighbours, and to about 0.03 electron. In our tests an imbalance of under 0.2 electron followed the gradient poorly."]}, "run_times": {"this_property": ["r²SCAN+rVV10 single point with electric field gradients (10 atoms, 4×4×4 k-mesh, 800 eV cutoff): 2.8 min on 4 vCPUs (Intel Xeon).", "r²SCAN+rVV10 single point (10 atoms, 4×4×4 k-mesh): 70 s on 4 vCPUs (Intel Xeon).", "Together these used 16 vCPU-minutes."]}}